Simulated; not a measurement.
{"formula": "TlAc2US6", "space_group": "R3", "property": "effective masses", "method": {"name": "r²SCAN+rVV10 without spin–orbit coupling or phonons, as the bare bands' conductivity masses, averaged over each edge's carriers at 300 K", "program": "The DFT code and BoltzTraP2 26.3.1", "known_error": "We have no test on magnets or on bands as narrow as its electrons', whose masses depend strongly on the functional, and whose real carriers often hop as small polarons."}, "notes": ["A carrier's mass is the harmonic mean over directions.", "The distance to the next band is the least at one k-point, among the states within 0.1 eV of the edge.", "The masses are averaged over magnetic domains.", "The moments are held in their order, which a real crystal may have lost at 300 K. Another order, even of nearly the same energy, can halve or double a heavy mass.", "In reality an actinide's 5f bands are much changed by spin–orbit coupling and by correlation, which are left out, so the figures for any edge that is made of them are only a rough guide.", "The remaining notes are on the crystal's structure and ground state.", "A partly filled 5f shell has several states in r²SCAN, and a calculation can end in one that is up to 0.1 eV per atom above the lowest, with another gap and another ranking of the magnetic orders.", "The ground state's moments on uranium are the spins alone, without the orbital moments that spin–orbit coupling brings. The real moments on uranium, and their order, may be quite different, or they may vanish.", "r²SCAN puts the filled 5f levels of uranium too high and the empty ones too low, so the real gap may be much wider than r²SCAN's.", "With spin–orbit coupling a gap in r²SCAN+rVV10 is usually too narrow, so it needn't be nearer the real one than the gap without.", "r²SCAN+rVV10 can choose the wrong magnetic order, or give one to a crystal that really has none."], "structure": {"cell": {"a": 7.436, "c": 18.839}, "sites": [["Tl", "3a", 0, 0, 0], ["Ac", "3a", 0, 0, 0.2124], ["Ac", "3a", 0, 0, 0.7293], ["U", "3a", 0, 0, 0.52], ["S", "9b", 0.0493, 0.3456, 0.1149], ["S", "9b", 0.0673, 0.6774, 0.2754]], "relaxed_in": "r²SCAN+rVV10", "starting_structure": "a calculated one from the Alexandria database"}, "values": {"electron_mass_mₑ": 9.2, "electron_masses_by_direction_mₑ": {"in the ab plane": 14, "along c": 5.5}, "electron_density_of_states_mass_mₑ": 8.0, "effective_density_of_conduction_states_at_300_K_per_cm3": 5.7e+20, "distance_to_the_next_conduction_band_of_its_spin_eV": 0.0, "hole_mass_mₑ": 1.7, "hole_masses_by_direction_mₑ": {"in the ab plane": 1.4, "along c": 3.6}, "hole_density_of_states_mass_mₑ": 1.8, "effective_density_of_valence_states_at_300_K_per_cm3": 5.9e+19, "distance_to_the_next_valence_band_of_its_spin_eV": 0.16}, "ground_state": {"method": "r²SCAN+rVV10", "program": "dft", "energy_above_hull_meV_per_atom": 120, "magnetic_order": "antiferromagnetic"}, "notes_on_the_results": {"notes": ["The magnetic cell is twice as large as the crystal's primitive cell. That folds the bands, so the next band can be the same one, brought from another wavevector.", "The remaining notes are on the crystal's structure and ground state.", "The spins lie 7.4 Å or more apart and hardly couple, so they would be paramagnetic at all but the lowest temperatures."]}, "run_times": {"this_property": ["r²SCAN+rVV10 single point with band energies, 5 runs (20 atoms, 64 k-points, spin-polarised): from 4.3 min (bands at 56 k-points) to 14 min (bands at 302 k-points) on 16 vCPUs (Intel Xeon), summing to 50 min.", "BoltzTraP2, band interpolation and Boltzmann transport (20 atoms, 18 bands, 548 irreducible k-points): 7 s on 4 vCPUs (Intel Xeon).", "Together these used 13 vCPU-hours."]}}